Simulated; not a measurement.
{"formula": "YCu4Si2", "space_group": "Cmmm", "property": "Bader charges", "method": {"name": "r²SCAN, with Bader's analysis of the density", "program": "our DFT code", "known_error": "In our tests on over 100 crystals, our DFT code's and VASP's mean charges of an element differed by 0.01 e in the median, and by about 0.3 e at most, in perchlorates, where our DFT code's match a calculation with all the electrons."}, "notes": ["A Bader charge is not an oxidation state: in a salt it's usually smaller, and in an alloy it also counts how the atoms share the space.", "Our own script averages the atoms' charges, and gives any maximum of the density on a bond between two like atoms of a non-metal or metalloid to those atoms.", "Electrons between the atoms, as in an electride, count as an atom's unless the density has a maximum there."], "structure": {"cell": {"a": 3.973, "b": 12.763, "c": 3.99}, "sites": [["Y", "2a", 0, 0, 0], ["Cu", "4i", 0, 0.3122, 0], ["Cu", "4j", 0, 0.189, 0.5], ["Si", "4j", 0, 0.4061, 0.5]], "relaxed_in": "r²SCAN", "starting_structure": "a calculated one from the Alexandria database"}, "values": {"mean_charges_e": {"Y": 1.71, "Cu": -0.23, "Si": -0.41}, "mean_basin_volumes_Å3": {"Y": 14.8, "Cu": 13.3, "Si": 16.6}}, "ground_state": {"method": "r²SCAN", "program": "our DFT code", "energy_above_hull_meV_per_atom": 35, "magnetic_order": "none"}, "run_times": {"this_property": ["Our DFT code, r²SCAN single point with Bader charges (7 atoms, 972 k-points): 17 s on 4 vCPUs (AMD EPYC)."]}}